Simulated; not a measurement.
{"material": "amorphous SiO₂/largely crystalline HfO₂ with an oxide layer of 75% C and 25% Lu", "family": "dipole layers between amorphous silica and largely crystalline hafnia", "design": {"dopant": "Lu", "codopant": "C", "share": 75}, "added_cations_1e14_per_cm2": {"C": 5.44, "Lu": 1.81}, "method": "Learned potentials made this structure. NEP89 quenched the two films, and PET-MAD relaxed them, and then, with every mass set to 25 u, melted the middle of the stack at 5000 K, held it at 3200 K for 4.5 ps, cooled it to 1400 K in 9 ps and then to 100 K, and relaxed it. r²SCAN at 500 eV (PAW, Γ point, dipole correction) then relaxed it for up to 12 steps, towards 0.12 eV/Å. Atoms tagged 0 stayed where the potentials put them, and those tagged 2 moved as one body. The undoped stacks' and crystalline oxides' values were calculated beforehand in the DFT code, with the same PAW files. A threshold shift is the vacuum step of a blank, which is the same stack with a layer of HfO₂, less this stack's. In trials with C alone, no chain of bonds joined the silica to the hafnia in 12 of 16 cells. The shift of such a cell is that of two separate faces with the oxide between them, and not of a bonded gate stack. About half of the carbon was free CO₂.", "check_against_measurements": "This method missed its check: for six elements, differences between mean shifts were 0.32 V off, where 0.25 was allowed and predicting no change gives 0.44. That supports a large change's direction, and not its size. The other quantities are unchecked. No measured shift was compared for C. No measured shift was compared for Lu.", "limits": "There is no silicon channel, gate metal or fixed charge, and the layer was put at the interface by hand. The potentials have no explicit long-range electrostatics. PET-MAD's energies favour large dipoles more than r²SCAN's do, so it probably exaggerates differences between layers. The slab's free faces can set its gap. The melt's height is fixed by an assumed volume for each oxide, which the added thickness mostly repeats.", "note": "This is one small glass. Its step scatters from glass to glass by 0.6 to 1.2 V, depending on the layer, so only the mean of many is a prediction. A state's shares are as the DFT code divides it among the atoms, and another division would give other shares.", "zero_of_the_shifts": "The blank only adds HfO₂ to HfO₂, which should shift nothing, yet its vacuum step lies 0.26 ± 0.05 V from that of the stack with no layer, for an unknown cause. So the zero of these shifts is unsure by about that much, and those from the blank were mostly more negative than the measured ones.", "threshold_shift_of_all_cells_V": {"mean": -0.466, "standard_error": 0.112, "cells": 119, "mean_from_the_stack_with_no_layer": -0.196}, "r2SCAN": {"vacuum_step_hafnia_less_silica_eV": -3.539, "slab_gap_eV": 1.646, "highest_filled_state_shares": {"O": 0.97, "Si": 0.03, "Hf": 0.0, "Lu": 0.0, "C": 0.0}, "lowest_empty_state_shares": {"O": 0.4, "Si": 0.0, "Hf": 0.6, "Lu": 0.0, "C": 0.0}, "threshold_shift_V": 2.532, "largest_force_left_eV_per_angstrom": 0.412, "dopants": {"C": {"effective_coordination_number": 2.15, "oxygen_bond_angstrom": 1.18, "share_of_its_oxygens_on_Si": 0.0, "share_of_its_oxygens_on_Hf": 0.31}, "Lu": {"effective_coordination_number": 5.24, "oxygen_bond_angstrom": 2.208, "share_of_its_oxygens_on_Si": 0.09, "share_of_its_oxygens_on_Hf": 0.55}}, "Si_O_Si_bridges": 48, "oxygens_on_one_Si": 1, "O_O_bonds": 0}, "structure_from_the_learned_potentials": {"cell_angstrom": [10.5, 10.5, 30.0], "elements": "O Si O Si O O O O O O Si O Si O O O O Si O Si O O O Si O O Si O O O O Si Si Si O O Si O Si O O O O O O O Si Si Si O Si O Si Si O Si O O O O Si O Si Si O O O O O O Si O O Hf O O Hf Hf Hf Hf O Hf O O Hf O Hf Hf Hf Hf O Hf O O O Hf O O Hf Hf O O O O O O O O O O O Hf Hf O O O O O Hf O Hf Hf O Hf Hf O O O Hf O O O O O O O Hf O O O O O O O O O O Lu C C O O O C O O C O C C O O O Lu O O O", "tags": "01110011101001001010010001100110000011100011000111010000011110111111101121121222211212222111122112211222212212121121222121121112222112111112121111111111111111111111111", "positions_angstrom": [[3.092, 1.121, 7.6], [0.526, 8.521, 11.56], [5.305, 5.978, 9.856], [6.035, 9.257, 10.901], [2.183, 6.984, 5.808], [3.866, 6.94, 7.849], [1.699, 2.152, 9.668], [10.313, 8.162, 10.107], [2.884, 0.704, 11.571], [9.058, 6.115, 8.518], [2.951, 9.821, 10.702], [5.565, 9.463, 7.441], [1.804, 0.98, 8.565], [0.142, 5.631, 10.443], [3.583, 2.873, 5.786], [0.832, 9.074, 6.447], [6.659, 2.001, 10.206], [8.568, 6.41, 7.007], [2.085, 10.087, 9.353], [7.041, 9.083, 8.003], [3.903, 4.361, 8.082], [0.049, 7.285, 12.521], [1.005, 6.893, 8.12], [4.42, 4.039, 6.568], [9.868, 6.897, 6.118], [5.896, 7.833, 11.725], [7.665, 1.367, 11.616], [9.535, 0.22, 5.439], [8.294, 2.97, 8.068], [0.694, 2.033, 12.142], [4.501, 9.522, 10.422], [8.001, 0.454, 5.972], [0.483, 0.132, 6.174], [3.167, 1.306, 5.994], [6.786, 10.088, 5.234], [8.024, 4.979, 6.384], [2.888, 4.968, 11.6], [6.799, 5.45, 12.108], [7.926, 4.295, 11.902], [7.524, 7.674, 7.249], [7.779, 2.079, 5.793], [0.487, 0.898, 7.62], [6.97, 8.944, 9.594], [9.322, 4.869, 12.618], [7.997, 10.326, 7.501], [5.934, 3.531, 6.775], [3.774, 6.914, 6.204], [8.018, 2.689, 9.632], [2.046, 2.069, 11.263], [2.172, 8.559, 11.394], [7.532, 3.424, 6.717], [4.207, 5.708, 12.225], [3.947, 5.738, 8.956], [5.308, 9.598, 5.844], [4.627, 8.132, 5.493], [0.841, 7.464, 6.596], [4.285, 0.281, 5.427], [8.215, 4.161, 10.318], [6.703, 10.463, 11.735], [0.199, 9.915, 12.261], [10.327, 0.864, 12.946], [4.343, 5.45, 5.74], [10.366, 6.724, 9.294], [5.568, 6.258, 11.455], [8.935, 1.594, 10.451], [1.57, 5.215, 12.529], [3.007, 3.343, 11.607], [2.783, 5.563, 10.079], [8.731, 0.895, 12.847], [1.712, 0.873, 5.362], [0.088, 5.719, 12.06], [7.408, 2.872, 12.457], [3.741, 3.063, 22.76], [6.321, 8.237, 19.363], [2.239, 10.082, 19.372], [8.942, 8.31, 24.714], [1.407, 8.012, 19.26], [10.238, 3.058, 24.342], [2.327, 8.311, 23.242], [4.99, 3.059, 24.344], [6.462, 10.059, 22.952], [6.452, 1.525, 19.052], [6.674, 1.084, 16.945], [8.991, 6.558, 22.757], [8.818, 10.073, 20.638], [8.941, 1.312, 24.714], [10.238, 6.558, 24.342], [10.24, 10.058, 24.343], [7.576, 1.309, 23.239], [1.571, 4.733, 18.885], [5.139, 8.277, 20.985], [4.05, 3.1, 20.666], [5.305, 3.08, 14.634], [8.99, 10.058, 22.757], [3.693, 8.312, 24.718], [6.617, 4.877, 19.512], [7.892, 3.067, 19.058], [3.692, 4.816, 24.718], [2.326, 4.812, 23.243], [3.972, 6.466, 20.665], [2.732, 6.438, 19.025], [0.883, 4.809, 24.765], [3.692, 1.312, 24.717], [8.942, 4.81, 24.715], [1.213, 6.561, 22.953], [3.648, 8.198, 15.431], [8.992, 3.059, 22.756], [6.135, 8.308, 24.762], [0.218, 6.193, 19.536], [6.464, 3.058, 22.954], [5.426, 3.309, 19.103], [4.99, 10.058, 24.343], [1.48, 1.526, 19.369], [0.352, 3.374, 19.84], [6.134, 1.309, 24.765], [1.102, 4.205, 17.102], [1.213, 3.059, 22.955], [1.213, 10.061, 22.954], [7.577, 4.809, 23.239], [7.401, 10.078, 19.196], [2.325, 1.31, 23.243], [9.13, 6.749, 20.594], [2.576, 8.181, 21.06], [7.576, 8.31, 23.239], [3.874, 9.939, 20.611], [2.695, 4.787, 21.078], [4.647, 9.279, 18.757], [3.741, 10.06, 22.759], [4.989, 6.558, 24.343], [6.462, 6.558, 22.952], [3.742, 6.562, 22.758], [8.153, 4.815, 21.007], [7.822, 6.648, 19.13], [0.884, 8.309, 24.766], [2.591, 1.401, 21.115], [2.801, 3.074, 19.091], [9.114, 2.894, 20.617], [5.304, 4.831, 21.062], [7.76, 1.365, 21.098], [0.884, 1.308, 24.766], [5.355, 6.434, 19.091], [6.134, 4.808, 24.764], [7.757, 8.294, 21.11], [10.135, 8.593, 20.182], [1.711, 1.155, 17.368], [9.235, 9.698, 16.616], [8.835, 4.026, 15.865], [3.096, 9.933, 17.256], [9.352, 0.334, 16.717], [6.953, 8.38, 15.888], [3.036, 2.665, 14.828], [6.602, 8.254, 16.996], [1.621, 8.467, 17.434], [4.182, 2.875, 14.721], [4.676, 1.201, 17.79], [0.308, 1.091, 14.483], [5.421, 0.795, 16.794], [7.284, 8.46, 14.794], [7.911, 4.415, 16.422], [3.908, 7.066, 15.376], [9.47, 1.479, 16.923], [6.982, 4.837, 16.989], [4.897, 0.124, 15.876], [0.974, 2.444, 15.906], [10.114, 1.008, 20.065], [4.202, 5.954, 15.332], [5.058, 1.152, 20.501]]}, "structure_after_r2SCAN": {"cell_angstrom": [10.5, 10.5, 30.0], "elements": "O Si O Si O O O O O O Si O Si O O O O Si O Si O O O Si O O Si O O O O Si Si Si O O Si O Si O O O O O O O Si Si Si O Si O Si Si O Si O O O O Si O Si Si O O O O O O Si O O Hf O O Hf Hf Hf Hf O Hf O O Hf O Hf Hf Hf Hf O Hf O O O Hf O O Hf Hf O O O O O O O O O O O Hf Hf O O O O O Hf O Hf Hf O Hf Hf O O O Hf O O O O O O O Hf O O O O O O O O O O Lu C C O O O C O O C O C C O O O Lu O O O", "tags": "01110011101001001010010001100110000011100011000111010000011110111111101121121222211212222111122112211222212212121121222121121112222112111112121111111111111111111111111", "positions_angstrom": [[3.092, 1.121, 7.6], [0.496, 8.515, 11.39], [5.301, 5.967, 9.861], [6.018, 9.28, 10.891], [2.183, 6.984, 5.808], [3.866, 6.94, 7.849], [1.657, 2.132, 9.704], [10.276, 8.121, 9.989], [2.823, 0.699, 11.614], [9.058, 6.115, 8.518], [2.932, 9.833, 10.706], [5.565, 9.463, 7.441], [1.804, 0.98, 8.565], [0.167, 5.614, 10.435], [3.583, 2.873, 5.786], [0.832, 9.074, 6.447], [6.652, 2.049, 10.221], [8.568, 6.41, 7.007], [2.088, 10.091, 9.352], [7.041, 9.083, 8.003], [3.903, 4.361, 8.082], [0.01, 7.356, 12.442], [1.005, 6.893, 8.12], [4.42, 4.039, 6.568], [9.868, 6.897, 6.118], [5.849, 7.852, 11.701], [7.624, 1.407, 11.601], [9.535, 0.22, 5.439], [8.294, 2.97, 8.068], [0.685, 2.05, 12.267], [4.484, 9.571, 10.44], [8.001, 0.454, 5.972], [0.483, 0.132, 6.174], [3.167, 1.306, 5.994], [6.786, 10.088, 5.234], [8.024, 4.979, 6.384], [2.88, 4.989, 11.608], [6.809, 5.493, 12.111], [7.936, 4.339, 11.886], [7.524, 7.674, 7.249], [7.779, 2.079, 5.793], [0.487, 0.898, 7.62], [6.954, 8.955, 9.596], [9.33, 4.92, 12.61], [7.997, 10.326, 7.501], [5.934, 3.531, 6.775], [3.774, 6.914, 6.204], [8.017, 2.711, 9.632], [2.004, 2.073, 11.291], [2.146, 8.56, 11.379], [7.532, 3.424, 6.717], [4.215, 5.696, 12.243], [3.947, 5.738, 8.956], [5.308, 9.598, 5.844], [4.627, 8.132, 5.493], [0.841, 7.464, 6.596], [4.285, 0.281, 5.427], [8.216, 4.196, 10.307], [6.678, 10.493, 11.727], [0.046, 9.993, 11.741], [10.256, 0.72, 12.73], [4.343, 5.45, 5.74], [10.373, 6.672, 9.256], [5.562, 6.274, 11.448], [8.934, 1.641, 10.489], [1.573, 5.299, 12.544], [2.951, 3.355, 11.657], [2.786, 5.566, 10.089], [8.68, 0.902, 12.87], [1.712, 0.873, 5.362], [0.087, 5.774, 12.042], [7.44, 2.92, 12.467], [3.556, 2.498, 22.161], [6.073, 7.686, 18.709], [2.0, 9.536, 18.782], [8.756, 7.745, 24.115], [1.166, 7.479, 18.686], [10.053, 2.494, 23.743], [2.142, 7.746, 22.642], [4.805, 2.494, 23.745], [6.276, 9.494, 22.353], [6.206, 0.962, 18.367], [6.39, 0.498, 16.287], [8.805, 5.993, 22.158], [8.572, 9.518, 20.016], [8.756, 0.747, 24.115], [10.053, 5.993, 23.743], [10.054, 9.493, 23.744], [7.39, 0.744, 22.64], [1.335, 4.206, 18.387], [4.925, 7.734, 20.356], [3.846, 2.529, 20.051], [5.193, 2.72, 14.103], [8.805, 9.493, 22.158], [3.507, 7.747, 24.119], [6.393, 4.318, 18.876], [7.66, 2.49, 18.445], [3.506, 4.251, 24.119], [2.14, 4.247, 22.644], [3.764, 5.92, 20.06], [2.507, 5.908, 18.452], [0.697, 4.244, 24.166], [3.506, 0.747, 24.118], [8.756, 4.246, 24.116], [1.028, 5.996, 22.354], [3.414, 7.53, 15.02], [8.806, 2.494, 22.157], [5.95, 7.743, 24.163], [0.002, 5.661, 19.02], [6.278, 2.494, 22.354], [5.196, 2.745, 18.484], [4.804, 9.493, 23.744], [1.233, 0.987, 18.794], [0.146, 2.817, 19.354], [5.949, 0.744, 24.166], [0.774, 3.752, 16.637], [1.027, 2.494, 22.356], [1.028, 9.496, 22.355], [7.391, 4.244, 22.64], [7.155, 9.526, 18.58], [2.14, 0.745, 22.644], [8.88, 6.202, 19.99], [2.363, 7.637, 20.479], [7.39, 7.745, 22.64], [3.653, 9.389, 19.986], [2.486, 4.239, 20.502], [4.393, 8.724, 18.128], [3.556, 9.495, 22.16], [4.804, 5.993, 23.744], [6.276, 5.994, 22.353], [3.556, 5.997, 22.159], [7.916, 4.252, 20.401], [7.6, 6.091, 18.516], [0.698, 7.744, 24.167], [2.389, 0.834, 20.524], [2.574, 2.538, 18.52], [8.869, 2.327, 20.007], [5.089, 4.272, 20.433], [7.549, 0.796, 20.526], [0.698, 0.743, 24.167], [5.125, 5.879, 18.476], [5.949, 4.243, 24.165], [7.525, 7.744, 20.511], [9.892, 8.043, 19.592], [1.47, 0.688, 16.832], [8.944, 9.41, 15.722], [8.572, 3.675, 15.191], [2.774, 9.422, 16.603], [9.116, 0.032, 15.897], [6.727, 7.882, 15.258], [2.953, 2.31, 14.519], [6.39, 7.652, 16.362], [1.323, 7.932, 16.862], [4.081, 2.521, 14.286], [4.399, 0.65, 17.147], [0.348, 0.435, 14.211], [5.133, 0.215, 16.148], [7.052, 8.055, 14.176], [7.644, 3.953, 15.804], [3.405, 6.365, 15.109], [9.22, 1.154, 16.239], [6.695, 4.267, 16.425], [4.598, -0.467, 15.248], [0.863, 2.062, 15.356], [9.856, 0.457, 19.431], [3.436, 5.214, 15.226], [4.846, 0.589, 19.857]]}, "run_times": ["melt and quench of 2 cells with the learned potential PET-MAD, 64 runs (167 atoms): 2,391 to 5,762 s each on 4 vCPUs (AMD EPYC, Intel Xeon).", "r²SCAN relaxation, 122 runs (167 atoms): 195 to 1,183 s each on 16 vCPUs (AMD EPYC, Intel Xeon).", "HSE06 single point, 4 runs (167 atoms): 502 to 599 s each on 16 vCPUs (AMD EPYC).", "r²SCAN relaxation (167 atoms): 534 s on 16 vCPUs (AMD EPYC)."]}